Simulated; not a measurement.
{"material": "amorphous Al₆₉Zr₁₇Mg₁₄ oxide", "family": "silicate glasses and oxynitrides", "design": {"base": "Al", "second": "Mg", "second_percent": 14, "third": "Zr", "third_percent": 17, "fourth": null, "fourth_percent": 0, "nitrogen": 0}, "nominal_atomic_percent": {"Al": 27.44, "Mg": 5.57, "O": 60.24, "Zr": 6.76}, "method": "The learned potential PET-MAD-S 1.6 cooled 6 melts of about 102 atoms (starting temperature 3100 to 3700 K) at 69 to 81 K/ps, with its pressure corrected to DFT's, to 45% of their starting temperature, and then to 300 K in a few ps. r²SCAN+rVV10 then relaxed each glass's atoms and volume at 0 K. Springs kept the hot anions from pairing. So fast a quench leaves more disorder than a real glass has, and the composition may really crystallise or unmix. VASP then calculated the cells in r²SCAN+rVV10 at one k-point, without spin. A cell counts as relaxed if no force is over 0.15 eV/Å. A learned potential proposes how the ions follow a strain or a field, and directions in which it slides are pinned. That can leave one cell's modulus a fifth too high. The moduli are Voigt's averages, an upper bound. Neighbours are counted within 1.32 times the cation's usual distance to its three nearest anions, and their means are over the cations. The mean bond length averages each kind of bond's median. The formation energy is from the elements' crystals and molecules, whose runs had their own cutoff and k-meshes, with no correction. The electrons' responses are plain r²SCAN's. The spectrum is of independent electrons on a finer mesh, with the empty bands raised by HSE06's shift. Tauc's line is fitted where α is 30,000 to 200,000 per cm, and no gap is given where it ends well below the cells' lowest transitions. The index is at 633 nm, from ε∞ in a finite field, with that spectrum's dispersion.", "check_against_measurements": {"summary": "Against measurements on dense films and bulk glasses of oxides and oxynitrides, this method's mean error, and its root-mean-square error in a change, were: density 1% low and 5% (45 cases); Young's modulus 18% low and 21% (29 cases); index 1% high and 3% (34 cases); dielectric constant κ 3% low and 37% (76 cases); Tauc gap 13% low and 23% (31 cases, and 1 with no value). Over amorphous materials of all sorts, they were 1% high and 2% for 50 bond lengths, and 1% high and 13% for 53 coordination numbers. No formation energy or thermal conductivity was compared.", "properties": {"density": {"bar": "met", "least_change_taken_as_resolved": "12%"}, "Young's modulus": {"bar": "missed, with an error in a change of 21% (23% among films), against a bar of 11% and 64% for predicting no change", "least_change_taken_as_resolved": "26%"}, "refractive index": {"bar": "missed, with an error in a change of 4.1% among films, against a bar of 3.5% and 19% for predicting no change", "least_change_taken_as_resolved": "7%"}, "dielectric constant κ": {"bar": "missed, with an error in a change of 37% (45% among films), against a bar of 15% and 90% for predicting no change", "least_change_taken_as_resolved": "57%"}, "Tauc gap": {"bar": "missed, with an error in a change of 23%, against a bar of 9% and 39% for predicting no change", "least_change_taken_as_resolved": "26%"}, "mean bond length": {"bar": "missed, with an error in a change of 2.7% among films, against a bar of 2% and 22% for predicting no change", "least_change_taken_as_resolved": "4%"}, "mean coordination number": {"bar": "missed, with an error in a change of 13% (15% among films), against a bar of 10% and 69% for predicting no change", "least_change_taken_as_resolved": "17%"}}}, "density_g_per_cm3": {"mean": 3.611, "standard_error": 0.032, "cells": 6}, "youngs_modulus_gpa": {"mean": 136.663, "standard_error": 2.928, "cells": 6}, "refractive_index": {"mean": 1.78, "standard_error": 0.005, "cells": 4}, "static_dielectric_constant": {"mean": 11.855, "standard_error": 0.363, "cells": 4}, "tauc_gap_ev": {"mean": 5.715, "standard_error": 0.063, "cells": 4}, "mean_coordination": {"mean": 4.86, "standard_error": 0.032, "cells": 6}, "mean_bond_length_angstrom": {"mean": 1.906, "standard_error": 0.004, "cells": 6}, "formation_energy_ev_per_atom": {"mean": -3.265, "standard_error": 0.005, "cells": 6}, "reuss_lower_bound_on_youngs_modulus_gpa": 124.443, "neighbours": {"Al": {"O": {"number": 4.5, "median_distance_angstrom": 1.801}}, "Mg": {"O": {"number": 5.059, "median_distance_angstrom": 2.049}}, "O": {"Al": {"number": 2.054, "median_distance_angstrom": 1.801}, "Mg": {"number": 0.467, "median_distance_angstrom": 2.049}, "Zr": {"number": 0.688, "median_distance_angstrom": 2.123}}, "Zr": {"O": {"number": 6.171, "median_distance_angstrom": 2.123}}}, "spectrum": {"note": "Near and below the gap it includes the defect states that so fast a quench leaves.", "photon_energy_ev": [4.7, 5.2, 5.7, 6.2, 6.7, 7.2, 7.7, 8.2, 8.7], "epsilon_2": [0.0, 0.0, 0.034, 0.216, 0.817, 1.466, 2.019, 2.217, 2.31]}, "notes_on_the_results": {"remarks": ["HSE06's highest filled and lowest empty levels at Γ, which may be a defect's, lie 5.36, 5.48, 5.65, 5.54 eV apart in the cells. It puts the six levels on each side of the gap 1.21 eV further apart, on average, than r²SCAN does.", "Tauc's line is fitted to the cells' mean r²SCAN spectrum of independent electrons, raised by that much, where α is 30,000 to 200,000 cm⁻¹. α first reaches 10,000 cm⁻¹ at 5.95 eV and 100,000 cm⁻¹ at 6.60 eV.", "The cells' own indices are 1.781, 1.791, 1.780, 1.767, and those cells' mean density is 3.621 g/cm³."]}, "run_times": ["melt and quench on the learned potential PET-MAD-S 1.6 (with VASP's single points, to correct its pressure), 6 runs (100 to 103 atoms): 2,466 to 7,815 s each on 4 vCPUs (AMD EPYC, Intel Xeon).", "r²SCAN+rVV10 relaxation in VASP, 6 runs (100 to 103 atoms): 227 to 429 s each on 16 vCPUs (AMD EPYC).", "r²SCAN response to a field in VASP, 4 runs (101 to 103 atoms): 1,350 to 1,938 s each on 16 vCPUs (AMD EPYC).", "r²SCAN+rVV10 force constants in VASP, 4 runs (101 to 103 atoms): 425 to 646 s each on 16 vCPUs (AMD EPYC, Intel Xeon).", "r²SCAN+rVV10 elastic constants in VASP, 6 runs (100 to 103 atoms): 569 to 1,591 s each on 16 vCPUs (AMD EPYC).", "HSE06 levels in VASP, 4 runs (101 to 103 atoms): 161 to 331 s each on 16 vCPUs (AMD EPYC, Intel Xeon).", "r²SCAN optical spectrum in VASP, 4 runs (101 to 103 atoms): 376 to 798 s each on 16 vCPUs (AMD EPYC, Intel Xeon)."]}